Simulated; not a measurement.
{"series": "Loss of X from Zr(CF3)X3 as a radical, in the gas", "what_changes": "the ligand X", "about": "These values are gathered from the members' own records, and the series may have further members that aren't given here. A pair of members is compared in the methods that have both. The methods disagree on it if two put it in opposite orders, each by more than any stated margin, and it's otherwise too close to tell if one is within that margin. Signs are counted likewise. A percentage is null where the mean size is within the margin. Agreement between methods doesn't show that they're right.", "quantities": [{"quantity": "the reaction's enthalpy at 298 K, in kJ/mol", "methods_and_checks": ["Single points, in Gaussian bases, on PBE0-D3(BJ) structures, with shared vibrational and spin–orbit terms. CCSD(T) is in a triple-zeta basis, with MP2's correction to quadruple zeta. A member may never have been made. The check that follows covers only the members that are marked as within it. On 30 measured transition metals' bond enthalpies (nearly all to F, Cl or methyl, and none of them to Zr or Hf), ωB97M-V is off by a mean of 18 kJ/mol (4.8%), and passes the marks that were set beforehand."], "members": [{"member": "Zr(CF3)(NMe2)3 (X = NMe2, dimethylamido)", "note": "By the learned potential, Zr(CF3)(NMe2)2 has a rearranged form, with 1 C–F bond broken, that is about 180 kJ/mol lower. The values are for the intact form.", "ωB97M-V": 380.5, "PBE0-D3(BJ)": 369.1, "r²SCAN-D4": 354.9, "ωB97M(2)": 389.4, "CCSD(T)": 391.2}, {"member": "Zr(CF3)(OMe)3 (X = OMe, methoxo)", "note": "By the learned potential, Zr(CF3)(OMe)2 has a rearranged form, with 1 C–F bond broken, that is about 192 kJ/mol lower. The values are for the intact form.", "ωB97M-V": 470.5, "PBE0-D3(BJ)": 461.1, "r²SCAN-D4": 451.5, "ωB97M(2)": 479.0, "CCSD(T)": 484.0}], "agreement": {"margin": 4.0, "all methods": {"on_each_member's_sign": {"agree": 2, "disagree": 0}, "on_each_pair's_order": {"agree": 1, "disagree": 0}}, "PBE0-D3(BJ) against ωB97M-V": {"on_each_member's_sign": {"agree": 2, "disagree": 0}, "on_each_pair's_order": {"agree": 1, "disagree": 0}, "mean_difference": -10.4, "mean_absolute_difference_as_percent_of_the_mean_size": 2.4, "mean_absolute_difference_in_changes_between_members_as_percent_of_their_mean_size": 2.2}, "r²SCAN-D4 against ωB97M-V": {"on_each_member's_sign": {"agree": 2, "disagree": 0}, "on_each_pair's_order": {"agree": 1, "disagree": 0}, "mean_difference": -22.3, "mean_absolute_difference_as_percent_of_the_mean_size": 5.2, "mean_absolute_difference_in_changes_between_members_as_percent_of_their_mean_size": 7.3}, "ωB97M(2) against ωB97M-V": {"on_each_member's_sign": {"agree": 2, "disagree": 0}, "on_each_pair's_order": {"agree": 1, "disagree": 0}, "mean_difference": 8.7, "mean_absolute_difference_as_percent_of_the_mean_size": 2.0, "mean_absolute_difference_in_changes_between_members_as_percent_of_their_mean_size": 0.4}, "CCSD(T) against ωB97M-V": {"on_each_member's_sign": {"agree": 2, "disagree": 0}, "on_each_pair's_order": {"agree": 1, "disagree": 0}, "mean_difference": 12.1, "mean_absolute_difference_as_percent_of_the_mean_size": 2.8, "mean_absolute_difference_in_changes_between_members_as_percent_of_their_mean_size": 3.1}}}, {"quantity": "the length of the bond that breaks, in Å", "methods_and_checks": ["Relaxed in PBE0-D3(BJ), in the DFT code. On 33 measured gas-phase bond lengths, PBE0-D3(BJ) is off by a mean of 0.009 Å (0.5%), and passes the marks that were set beforehand."], "members": [{"member": "Zr(CF3)(NMe2)3 (X = NMe2, dimethylamido)", "PBE0-D3(BJ)": 2.021}, {"member": "Zr(CF3)(OMe)3 (X = OMe, methoxo)", "PBE0-D3(BJ)": 1.906}]}]}